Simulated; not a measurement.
{"formula": "SrMnO3", "space_group": "C222_1", "property": "refractive index and optical absorption", "method": {"name": "r²SCAN+U by independent particles, moved to HSE06's gap, without excitons, local fields, phonons or spin–orbit coupling", "program": "dft", "known_error": "We have no test on magnets, and in our tests on 54 other crystals with direct gaps over 1.2 eV, it missed the refractive index measured below the gap by 3% on average."}, "notes": ["In a magnet one shift for all transitions is crude, and those within an ion's own shell, which colour many such crystals, are missing.", "The onsets share the error of HSE06's gap. In our tests on 44 magnetic insulators of 3d metals, HSE06 missed the measured gap, mostly an edge of absorption, by 0.7 eV on average, and was usually too wide.", "The remaining notes are on the crystal's structure and ground state.", "In our tests on oxides, the gap in r²SCAN with a U missed measured ones by 0.5 eV on average, and was about as often too wide as too narrow.", "r²SCAN+U can choose the wrong magnetic order, or give one to a crystal that really has none."], "structure": {"cell": {"a": 5.452, "b": 9.434, "c": 9.085}, "sites": [["Sr", "4a", 0.0167, 0, 0], ["Sr", "4b", 0, 0.3359, 0.25], ["Mn", "8c", 0.0156, 0.3329, 0.887], ["O", "4a", 0.5344, 0, 0], ["O", "4b", 0, 0.8193, 0.25], ["O", "8c", 0.2153, 0.2498, 0.4867], ["O", "8c", 0.227, 0.4086, 0.7382]], "relaxed_in": "r²SCAN+U (U = 1.7 eV on Mn)", "starting_structure": "a calculated one from the Materials Project"}, "values": {"refractive_index_at_long_wavelengths": 2.28, "electronic_permittivity": 5.22, "refractive_index_at_589_nm": 2.4, "refractive_index_at_589_nm_by_polarisation": {"along a": 2.35, "along b": 2.35, "along c": 2.51}, "birefringence_at_long_wavelengths": 0.134, "birefringence_at_589_nm": 0.163, "abbe_number": 14, "onset_of_direct_absorption_at_1_per_μm_eV": 3.82, "onset_above_band_gap_eV": 0.27, "onset_of_direct_absorption_at_10_per_μm_eV": 3.93, "direct_absorption_at_589_nm_per_μm": 0, "efficiency_of_an_ideal_solar_cell_0.5_μm_thick_by_direct_absorption_percent": 0.3}, "measured": ["Measured on SrMnO3 (cubic perovskite, Pm-3m): electronic permittivity 7.6 (ceramic, 300 K, infrared reflectivity above the phonon frequencies)."], "ground_state": {"method": "r²SCAN+U", "program": "dft", "energy_above_hull_meV_per_atom": 0, "magnetic_order": "antiferromagnetic"}, "notes_on_the_results": {"notes": ["Every transition is moved up by 1.16 eV, which makes the least direct gap 3.55 eV, as in HSE06. That is also its band gap.", "The transition across r²SCAN+U's least direct gap, at Γ, is forbidden or nearly so: its Kane energy 2|p|²/m is under 0.01 eV. The first transition at that point whose mean Kane energy is 1 eV or more lies 0.30 eV higher.", "The polarisations' onsets lie close together: their spread, from where one reaches 1 per μm to where all do, is 0.01 eV.", "Up to 11 eV, the mean ε₂, smoothed, has peaks of 7.8 at 4.4 eV, 8.3 at 5.6 eV and 5.2 at 7.4 eV."]}, "run_times": {"this_property": ["HSE06 single point with band energies (20 atoms, 32 k-points, bands at 1 k-point, spin-polarised): 76 s on 16 vCPUs (AMD EPYC).", "r²SCAN+U single point with independent-particle optics, 2 runs (20 atoms, 180 k-points, spin-polarised): 94 s (1 k-point for the optics, 68 empty bands) and 15 min (94 empty bands) on 16 vCPUs (AMD EPYC).", "Together these used 4.6 vCPU-hours."]}}